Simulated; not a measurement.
{"material": "amorphous SiO₂/largely crystalline HfO₂ with an oxide layer of 75% La and 25% Lu", "family": "dipole layers between amorphous silica and largely crystalline hafnia", "design": {"dopant": "Lu", "codopant": "La", "share": 75}, "added_cations_1e14_per_cm2": {"La": 5.44, "Lu": 1.81}, "method": "Learned potentials made this structure. NEP89 quenched the two films, and PET-MAD relaxed them, and then, with every mass set to 25 u, melted the middle of the stack at 5000 K, held it at 3200 K for 4.5 ps, cooled it to 1400 K in 9 ps and then to 100 K, and relaxed it. r²SCAN at 500 eV (PAW, Γ point, dipole correction) then relaxed it for up to 12 steps, towards 0.12 eV/Å. Atoms tagged 0 stayed where the potentials put them, and those tagged 2 moved as one body. The undoped stacks' and crystalline oxides' values were calculated beforehand in the DFT code, with the same PAW files. A threshold shift is the vacuum step of a blank, which is the same stack with a layer of HfO₂, less this stack's.", "check_against_measurements": "This method missed its check: for six elements, differences between mean shifts were 0.32 V off, where 0.25 was allowed and predicting no change gives 0.44. That supports a large change's direction, and not its size. The other quantities are unchecked. No measured shift was compared for Lu.", "limits": "There is no silicon channel, gate metal or fixed charge, and the layer was put at the interface by hand. The potentials have no explicit long-range electrostatics. PET-MAD's energies favour large dipoles more than r²SCAN's do, so it probably exaggerates differences between layers. The slab's free faces can set its gap. The melt's height is fixed by an assumed volume for each oxide, which the added thickness mostly repeats.", "note": "This is one small glass. Its step scatters from glass to glass by 0.6 to 1.2 V, depending on the layer, so only the mean of many is a prediction. A state's shares are as the DFT code divides it among the atoms, and another division would give other shares.", "zero_of_the_shifts": "The blank only adds HfO₂ to HfO₂, which should shift nothing, yet its vacuum step lies 0.26 ± 0.05 V from that of the stack with no layer, for an unknown cause. So the zero of these shifts is unsure by about that much, and those from the blank were mostly more negative than the measured ones.", "threshold_shift_of_all_cells_V": {"mean": -0.518, "standard_error": 0.065, "cells": 128, "mean_from_the_stack_with_no_layer": -0.254}, "r2SCAN": {"vacuum_step_hafnia_less_silica_eV": -1.487, "slab_gap_eV": 3.382, "highest_filled_state_shares": {"O": 0.94, "Si": 0.0, "Hf": 0.03, "La": 0.02, "Lu": 0.02}, "lowest_empty_state_shares": {"O": 0.41, "Si": 0.0, "Hf": 0.59, "La": 0.0, "Lu": 0.0}, "threshold_shift_V": 0.432, "largest_force_left_eV_per_angstrom": 0.341, "dopants": {"La": {"effective_coordination_number": 5.16, "oxygen_bond_angstrom": 2.422, "share_of_its_oxygens_on_Si": 0.29, "share_of_its_oxygens_on_Hf": 0.67}, "Lu": {"effective_coordination_number": 5.09, "oxygen_bond_angstrom": 2.178, "share_of_its_oxygens_on_Si": 0.64, "share_of_its_oxygens_on_Hf": 0.27}}, "Si_O_Si_bridges": 44, "oxygens_on_one_Si": 8, "O_O_bonds": 0}, "structure_from_the_learned_potentials": {"cell_angstrom": [10.5, 10.5, 29.0], "elements": "O Si O O O Si Si Si Si O O Si O O Si O O Si O O O Si O O O O O Si Si Si O O O O O Si O Si O Si O O O Si Si O O O Si Si O O Si O Si O O O O O O Si O O Si O O O O O O Si Hf O O Hf O Hf O Hf O O Hf O Hf O O O O O Hf Hf Hf O O Hf O O O Hf O Hf O Hf O O O O Hf Hf Hf Hf O Hf O O O Hf O O O O O Hf O Hf O O O O Hf O O O O Hf O O O O O Hf O O O O La O O O La O Lu La La O O O Lu La O O O La", "tags": "00010110100001111010110111100011010001011100000110011110100001100101011122221121112222111111222122112222111122111222211221212211111221112122221111111111111111111111", "positions_angstrom": [[9.705, 2.914, 5.105], [5.353, 4.503, 6.516], [2.316, 9.972, 5.63], [6.171, 3.606, 10.413], [0.91, 6.389, 7.446], [8.975, 6.031, 11.76], [6.678, 9.78, 10.69], [0.956, 6.766, 5.846], [1.33, 7.061, 11.446], [6.154, 0.969, 7.711], [7.594, 1.298, 5.543], [10.492, 2.656, 8.255], [0.578, 3.699, 7.16], [7.524, 8.637, 9.905], [4.924, 2.62, 10.877], [1.416, 7.244, 9.838], [2.13, 10.13, 10.189], [9.18, 1.547, 5.882], [5.374, 9.971, 9.774], [6.654, 5.392, 6.137], [1.111, 3.669, 11.524], [2.256, 9.943, 11.845], [1.204, 1.643, 8.633], [1.4, 0.486, 12.686], [9.066, 9.98, 12.568], [5.298, 1.72, 12.104], [9.077, 4.4, 11.845], [7.882, 5.614, 7.142], [3.874, 9.891, 6.166], [2.011, 6.292, 8.631], [10.47, 6.555, 12.169], [6.332, 6.227, 9.805], [5.508, 2.968, 5.999], [2.486, 5.927, 11.783], [10.183, 0.298, 5.532], [0.75, 9.684, 6.095], [4.953, 0.424, 5.464], [7.658, 7.148, 9.409], [9.308, 1.839, 7.48], [2.408, 4.486, 10.971], [10.115, 10.466, 10.035], [3.735, 3.683, 11.256], [0.666, 5.363, 5.023], [6.073, 1.426, 6.146], [3.725, 6.947, 6.329], [9.153, 5.271, 6.297], [5.13, 4.514, 8.137], [2.211, 4.858, 9.386], [10.062, 3.346, 11.161], [10.303, 4.247, 5.839], [4.221, 5.457, 5.871], [9.885, 3.329, 9.573], [0.98, 0.069, 9.119], [7.99, 8.41, 14.787], [6.306, 4.671, 9.239], [3.804, 10.355, 7.73], [7.659, 0.585, 10.654], [2.442, 7.147, 5.393], [4.506, 8.368, 6.092], [0.769, 9.697, 7.728], [0.193, 8.203, 5.629], [8.468, 9.819, 14.147], [6.372, 9.311, 12.179], [7.91, 7.113, 7.792], [4.909, 0.551, 8.68], [1.579, 8.434, 12.23], [7.689, 4.542, 8.363], [4.412, 1.845, 9.52], [3.37, 6.848, 7.925], [3.725, 9.674, 12.395], [8.89, 6.465, 10.197], [9.15, 0.427, 11.241], [1.073, 6.609, 23.538], [1.064, 2.607, 21.97], [1.072, 5.132, 22.154], [4.57, 1.355, 23.551], [10.248, 4.299, 20.285], [4.823, 7.049, 19.846], [2.822, 5.458, 23.97], [2.557, 8.454, 18.019], [9.906, 1.476, 20.258], [7.306, 0.419, 14.43], [6.32, 4.018, 22.444], [6.322, 0.207, 23.977], [1.069, 1.352, 23.55], [8.068, 10.386, 22.156], [2.702, 6.865, 19.667], [1.459, 1.802, 15.385], [4.67, 8.004, 18.129], [4.62, 1.372, 15.356], [7.028, 4.672, 18.405], [4.82, 10.305, 18.979], [8.071, 6.608, 23.541], [4.567, 7.856, 21.963], [1.07, 10.387, 22.149], [0.839, 2.671, 19.863], [2.819, 2.649, 23.925], [8.066, 2.608, 21.965], [5.248, 8.661, 14.727], [9.835, 6.96, 17.472], [6.323, 7.898, 23.918], [8.07, 1.357, 23.549], [4.572, 10.383, 22.162], [2.82, 4.017, 22.449], [1.355, 2.34, 18.03], [8.273, 10.131, 19.579], [7.811, 2.659, 18.414], [9.837, 7.311, 19.726], [6.32, 9.27, 22.446], [9.82, 9.273, 22.435], [6.507, 8.476, 16.266], [0.873, 6.102, 20.085], [6.317, 3.975, 16.633], [4.571, 6.603, 23.546], [2.814, 7.901, 23.916], [9.813, 2.653, 23.927], [8.066, 7.858, 21.956], [3.053, 1.751, 16.565], [6.452, 3.786, 20.345], [9.822, 5.463, 23.968], [4.57, 5.132, 22.155], [9.368, 3.181, 14.949], [9.821, 7.904, 23.906], [4.62, 3.107, 19.803], [4.567, 2.604, 21.965], [2.819, 9.269, 22.441], [6.782, 6.462, 19.579], [3.234, 9.436, 19.991], [2.723, 3.701, 20.363], [5.848, 1.168, 20.098], [7.93, 8.224, 19.646], [9.822, 0.209, 23.966], [6.321, 5.457, 23.969], [6.47, 6.555, 16.585], [3.158, 10.254, 17.451], [7.913, 1.524, 20.037], [2.816, 0.206, 23.969], [6.021, 8.872, 20.256], [8.07, 5.136, 22.153], [1.073, 7.858, 21.952], [6.318, 2.649, 23.92], [9.819, 4.02, 22.449], [4.82, 4.98, 18.817], [4.369, 1.896, 18.259], [0.654, 8.536, 17.337], [8.2, 8.14, 17.676], [0.509, 3.887, 16.451], [2.74, 7.463, 16.22], [7.782, 6.448, 12.713], [10.231, 6.51, 15.551], [4.304, 5.576, 16.321], [0.823, 5.687, 18.177], [5.18, 0.203, 13.571], [5.373, 7.257, 12.847], [6.749, 1.737, 16.39], [6.155, 10.154, 17.412], [2.941, 3.777, 16.349], [9.658, 1.902, 11.814], [0.031, 1.494, 14.005], [7.772, 5.297, 14.984], [5.529, 5.602, 14.249], [8.713, 5.219, 17.457], [9.865, 10.194, 14.917], [1.021, 8.311, 14.961]]}, "structure_after_r2SCAN": {"cell_angstrom": [10.5, 10.5, 29.0], "elements": "O Si O O O Si Si Si Si O O Si O O Si O O Si O O O Si O O O O O Si Si Si O O O O O Si O Si O Si O O O Si Si O O O Si Si O O Si O Si O O O O O O Si O O Si O O O O O O Si Hf O O Hf O Hf O Hf O O Hf O Hf O O O O O Hf Hf Hf O O Hf O O O Hf O Hf O Hf O O O O Hf Hf Hf Hf O Hf O O O Hf O O O O O Hf O Hf O O O O Hf O O O O Hf O O O O O Hf O O O O La O O O La O Lu La La O O O Lu La O O O La", "tags": "00010110100001111010110111100011010001011100000110011110100001100101011122221121112222111111222122112222111122111222211221212211111221112122221111111111111111111111", "positions_angstrom": [[9.705, 2.914, 5.105], [5.353, 4.503, 6.516], [2.316, 9.972, 5.63], [6.16, 3.649, 10.403], [0.91, 6.389, 7.446], [9.048, 6.073, 11.625], [6.795, 9.86, 10.631], [0.956, 6.766, 5.846], [1.401, 7.089, 11.431], [6.154, 0.969, 7.711], [7.594, 1.298, 5.543], [10.492, 2.656, 8.255], [0.578, 3.699, 7.16], [7.584, 8.647, 9.9], [4.923, 2.646, 10.815], [1.47, 7.277, 9.821], [2.317, 10.116, 10.084], [9.18, 1.547, 5.882], [5.442, 10.002, 9.768], [6.654, 5.392, 6.137], [1.113, 3.692, 11.566], [2.432, 9.957, 11.739], [1.204, 1.643, 8.633], [1.532, 0.54, 12.46], [9.233, 9.838, 12.405], [5.366, 1.723, 11.988], [9.089, 4.442, 11.825], [7.882, 5.614, 7.142], [3.874, 9.891, 6.166], [2.011, 6.292, 8.631], [10.521, 6.582, 12.072], [6.352, 6.258, 9.794], [5.508, 2.968, 5.999], [2.539, 5.936, 11.762], [10.183, 0.298, 5.532], [0.75, 9.684, 6.095], [4.953, 0.424, 5.464], [7.688, 7.163, 9.392], [9.308, 1.839, 7.48], [2.408, 4.492, 10.97], [10.258, 10.448, 10.03], [3.717, 3.659, 11.241], [0.666, 5.363, 5.023], [6.073, 1.426, 6.146], [3.725, 6.947, 6.329], [9.153, 5.271, 6.297], [5.13, 4.514, 8.137], [2.187, 4.856, 9.387], [10.069, 3.349, 11.178], [10.303, 4.247, 5.839], [4.221, 5.457, 5.871], [9.904, 3.325, 9.586], [1.08, 0.065, 9.094], [8.239, 8.477, 14.666], [6.311, 4.702, 9.229], [3.804, 10.355, 7.73], [7.813, 0.626, 10.566], [2.442, 7.147, 5.393], [4.506, 8.368, 6.092], [0.769, 9.697, 7.728], [0.193, 8.203, 5.629], [8.806, 9.85, 14.007], [6.49, 9.468, 12.138], [7.91, 7.113, 7.792], [4.909, 0.551, 8.68], [1.757, 8.467, 12.147], [7.689, 4.542, 8.363], [4.396, 1.864, 9.471], [3.37, 6.848, 7.925], [3.811, 9.748, 12.575], [8.963, 6.439, 10.06], [9.285, 0.42, 11.212], [1.925, 7.119, 23.243], [1.917, 3.117, 21.675], [1.925, 5.642, 21.859], [5.423, 1.865, 23.256], [11.097, 4.718, 19.959], [5.619, 7.553, 19.656], [3.675, 5.968, 23.675], [3.24, 8.886, 17.952], [10.731, 1.92, 20.113], [7.68, 0.509, 14.267], [7.172, 4.528, 22.149], [7.175, 0.717, 23.682], [1.921, 1.862, 23.255], [8.921, 10.896, 21.861], [3.476, 7.271, 19.435], [2.172, 1.249, 15.156], [5.446, 8.583, 17.983], [5.232, 1.809, 15.24], [7.727, 5.262, 18.097], [5.53, 10.81, 18.747], [8.924, 7.118, 23.246], [5.42, 8.366, 21.668], [1.923, 10.897, 21.854], [1.679, 3.045, 19.614], [3.672, 3.159, 23.63], [8.918, 3.118, 21.67], [5.546, 8.973, 14.736], [10.566, 7.584, 17.076], [7.176, 8.408, 23.623], [8.922, 1.867, 23.254], [5.424, 10.893, 21.866], [3.673, 4.526, 22.154], [1.872, 2.65, 17.719], [9.056, 10.703, 19.205], [8.828, 3.222, 18.053], [10.584, 7.814, 19.456], [7.173, 9.78, 22.151], [10.672, 9.783, 22.14], [6.841, 8.818, 16.25], [1.591, 6.56, 19.741], [6.924, 4.317, 16.474], [5.424, 7.113, 23.25], [3.667, 8.411, 23.62], [10.666, 3.162, 23.632], [8.919, 8.368, 21.661], [3.574, 2.052, 16.347], [7.328, 4.276, 20.012], [10.674, 5.973, 23.673], [5.422, 5.642, 21.86], [9.842, 3.181, 15.001], [10.674, 8.413, 23.61], [5.435, 3.561, 19.547], [5.42, 3.114, 21.67], [3.672, 9.779, 22.146], [7.545, 6.993, 19.359], [3.997, 9.878, 19.869], [3.534, 4.144, 20.074], [6.69, 1.743, 19.698], [8.723, 8.79, 19.338], [10.674, 0.718, 23.671], [7.173, 5.967, 23.674], [6.922, 6.842, 16.598], [3.88, 10.639, 17.291], [8.766, 2.106, 19.693], [3.668, 0.716, 23.674], [6.842, 9.43, 20.01], [8.923, 5.645, 21.858], [1.925, 8.367, 21.657], [7.17, 3.159, 23.624], [10.671, 4.53, 22.154], [5.554, 5.458, 18.633], [4.81, 2.329, 18.136], [1.374, 9.15, 17.276], [8.804, 8.59, 17.376], [0.791, 4.245, 16.448], [3.436, 7.817, 16.265], [7.846, 6.622, 12.498], [11.051, 7.416, 15.216], [4.636, 5.761, 16.295], [1.499, 6.211, 17.823], [5.509, 0.416, 13.608], [5.464, 7.525, 12.781], [7.589, 2.142, 16.097], [6.823, 10.652, 17.181], [3.149, 4.013, 15.903], [9.727, 1.898, 11.843], [0.503, 1.644, 13.963], [8.045, 5.871, 14.804], [5.777, 5.975, 14.268], [9.397, 5.798, 17.021], [10.185, 10.352, 14.724], [1.992, 9.21, 14.887]]}, "run_times": ["melt and quench of 2 cells with the learned potential PET-MAD, 64 runs (164 atoms): 2,238 to 6,788 s each on 4 vCPUs (AMD EPYC, Intel Xeon).", "r²SCAN relaxation, 128 runs (164 atoms): 142 to 1,430 s each on 16 vCPUs (AMD EPYC, Intel Xeon).", "HSE06 single point, 4 runs (164 atoms): 454 to 847 s each on 16 vCPUs (AMD EPYC, Intel Xeon)."]}